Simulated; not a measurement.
{"formula": "Rb3K4AgCl8", "space_group": "C2/m", "property": "electric field gradients and quadrupole couplings", "method": {"name": "r²SCAN+rVV10", "program": "dft", "known_error": "In our tests on 74 crystals, 83 quadrupole couplings of various elements lay typically 10% from the measured ones, and within 25% four times in five, though small ones can be far off."}, "notes": ["The gradients are for atoms at rest. Vzz is the tensor's principal value of largest size. A coupling is the size of eQVzz/h, for the isotope's tabulated quadrupole moment Q (Stone, IAEA, INDC(NDS)-0833, 2021). A site's number counts its element's sites in the structure's order.", "The remaining notes are on the crystal's structure and ground state.", "r²SCAN+rVV10 puts Cu's and Ag's filled d levels too high, so such a compound's gap is typically 1 to 2 eV too narrow, and can close."], "caution": "Some of these results are doubtful; see the notes after them.", "structure": {"cell": {"a": 15.325, "b": 8.85, "c": 8.817, "beta": 124.77}, "sites": [["Rb", "2a", 0, 0, 0], ["Rb", "4e", 0.25, 0.25, 0], ["K", "2c", 0, 0, 0.5], ["K", "2d", 0, 0.5, 0.5], ["K", "4f", 0.25, 0.25, 0.5], ["Ag", "2b", 0, 0.5, 0], ["Cl", "4i", 0.2483, 0, 0.7389], ["Cl", "4i", 0.255, 0, 0.265], ["Cl", "8j", 0.0045, 0.2753, 0.2379]], "relaxed_in": "r²SCAN+rVV10", "starting_structure": "a calculated one from the Alexandria database"}, "values": {"sites": {"Rb1": {"Vzz_1e21_V_per_m2": 2.8, "asymmetry": 0.9, "isotope": "87Rb", "quadrupole_coupling_size_MHz": 9.03, "highest_NQR_line_MHz": 5.08}, "Rb2": {"Vzz_1e21_V_per_m2": 1.89, "asymmetry": 0.44, "isotope": "87Rb", "quadrupole_coupling_size_MHz": 6.12, "highest_NQR_line_MHz": 3.16}, "K1": {"Vzz_1e21_V_per_m2": -1.69, "asymmetry": 0.23, "isotope": "39K", "quadrupole_coupling_size_MHz": 2.47, "highest_NQR_line_MHz": 1.24}, "K2": {"Vzz_1e21_V_per_m2": -1.03, "asymmetry": 0.89, "isotope": "39K", "quadrupole_coupling_size_MHz": 1.51, "highest_NQR_line_MHz": 0.849}, "K3": {"Vzz_1e21_V_per_m2": -0.73, "asymmetry": 0.91, "isotope": "39K", "quadrupole_coupling_size_MHz": 1.07, "highest_NQR_line_MHz": 0.603}, "Ag": {"Vzz_1e21_V_per_m2": 4.94, "asymmetry": 0.15}, "Cl1": {"Vzz_1e21_V_per_m2": 2.81, "asymmetry": 0.04, "Vzz_axis": "along its bonds to Ag and K", "isotope": "35Cl", "quadrupole_coupling_size_MHz": 5.54, "highest_NQR_line_MHz": 2.77}, "Cl2": {"Vzz_1e21_V_per_m2": 0.23, "asymmetry": 0.86, "Vzz_axis": "along its bonds to K and Rb", "isotope": "35Cl", "quadrupole_coupling_size_MHz": 0.461, "highest_NQR_line_MHz": 0.258}, "Cl3": {"Vzz_1e21_V_per_m2": 5.08, "asymmetry": 0.06, "Vzz_axis": "towards a neighbouring Ag", "isotope": "35Cl", "quadrupole_coupling_size_MHz": 10.0, "highest_NQR_line_MHz": 5.02}}}, "ground_state": {"method": "r²SCAN+rVV10", "program": "dft", "energy_above_hull_meV_per_atom": 43, "magnetic_order": "none"}, "notes_on_the_results": {"notes": ["By Löwdin's projections, Cl1's p orbital along the axis of Vzz holds 1.91 electrons, and the two across it 1.94 each on average; Cl2's p orbital along the axis of Vzz holds 1.94 electrons, and the two across it 1.94 each on average; Cl3's p orbital along the axis of Vzz holds 1.89 electrons, and the two across it 1.94 each on average. These counts move charge from anions to cations, so they compare only between sites with like neighbours, and to about 0.03 electron. In our tests an imbalance of under 0.2 electron followed the gradient poorly.", "Where the asymmetry is near 1, Vzz's sign and axis say little."]}, "run_times": {"this_property": ["r²SCAN+rVV10 single point with electric field gradients (16 atoms, 72 k-points): 12 s on 16 vCPUs (Intel Xeon).", "r²SCAN+rVV10 single point (16 atoms, 72 k-points): 31 s on 16 vCPUs (Intel Xeon).", "Together these used 11 vCPU-minutes."]}}